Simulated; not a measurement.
{"series": "Ir adatoms on faces of Rh", "what_changes": "the face", "about": "These values are gathered from the members' own records, and the series may have further members that aren't given here. A pair of members is compared in the methods that have both. The methods disagree on it if two put it in opposite orders, each by more than any stated margin, and it's otherwise too close to tell if one is within that margin. Signs are counted likewise. A percentage is null where the mean size is within the margin. Agreement between methods doesn't show that they're right.", "quantities": [{"quantity": "barrier for hopping, in the easiest direction, in eV", "methods_and_checks": ["Plane-wave PAW in the DFT code. Sites and paths were searched on a learned potential that was corrected to each member's first method, and were converged in every semilocal one, while any hybrid's values are single points. A barrier for hopping is the highest saddle on the lowest route that was found from the adatom's lowest site to a copy of it, less that site's energy. On flat faces, mostly of metals, r²SCAN+rVV10's barriers have a median error of 26% against 87 measurements, which misses our mark of 20%."], "members": [{"member": "Rh(100)", "note": "Its own record lists a doubt.", "r²SCAN+rVV10": 1.188, "PBEsol": 1.243, "RPBE": 1.076}, {"member": "Rh(110)", "note": "Its own record lists a doubt.", "PBEsol": 0.759, "r²SCAN+rVV10": 0.772, "RPBE": 0.655}, {"member": "Rh(111)", "note": "Its own record lists a doubt.", "PBEsol": 0.222, "r²SCAN+rVV10": 0.197, "RPBE": 0.204}], "agreement": {"margin": 0.02, "all methods": {"on_each_member's_sign": {"agree": 3, "disagree": 0}, "on_each_pair's_order": {"agree": 3, "disagree": 0}}, "PBEsol against r²SCAN+rVV10": {"on_each_member's_sign": {"agree": 3, "disagree": 0}, "on_each_pair's_order": {"agree": 3, "disagree": 0}, "mean_difference": 0.0223, "mean_absolute_difference_as_percent_of_the_mean_size": 4.3, "mean_absolute_difference_in_changes_between_members_as_percent_of_their_mean_size": 6.9}, "RPBE against r²SCAN+rVV10": {"on_each_member's_sign": {"agree": 3, "disagree": 0}, "on_each_pair's_order": {"agree": 3, "disagree": 0}, "mean_difference": -0.074, "mean_absolute_difference_as_percent_of_the_mean_size": 10.9, "mean_absolute_difference_in_changes_between_members_as_percent_of_their_mean_size": 12.5}}}, {"quantity": "barrier for exchange with a surface atom, in eV", "methods_and_checks": ["Plane-wave PAW in the DFT code. Sites and paths were searched on a learned potential that was corrected to each member's first method, and were converged in every semilocal one, while any hybrid's values are single points. In an exchange the adatom takes a surface atom's place, and that atom becomes the adatom. On flat faces, mostly of metals, r²SCAN+rVV10's barriers have a median error of 26% against 87 measurements, which misses our mark of 20%."], "members": [{"member": "Rh(100)", "note": "Its own record lists a doubt.", "r²SCAN+rVV10": 0.918, "PBEsol": 1.009, "RPBE": 0.817}, {"member": "Rh(110)", "note": "Its own record lists a doubt.", "PBEsol": 0.788, "r²SCAN+rVV10": 0.728, "RPBE": 0.697}], "agreement": {"margin": 0.02, "all methods": {"on_each_member's_sign": {"agree": 2, "disagree": 0}, "on_each_pair's_order": {"agree": 1, "disagree": 0}}, "PBEsol against r²SCAN+rVV10": {"on_each_member's_sign": {"agree": 2, "disagree": 0}, "on_each_pair's_order": {"agree": 1, "disagree": 0}, "mean_difference": 0.0755, "mean_absolute_difference_as_percent_of_the_mean_size": 9.2, "mean_absolute_difference_in_changes_between_members_as_percent_of_their_mean_size": 16.3}, "RPBE against r²SCAN+rVV10": {"on_each_member's_sign": {"agree": 2, "disagree": 0}, "on_each_pair's_order": {"agree": 1, "disagree": 0}, "mean_difference": -0.066, "mean_absolute_difference_as_percent_of_the_mean_size": 8.0, "mean_absolute_difference_in_changes_between_members_as_percent_of_their_mean_size": 36.8}}}, {"quantity": "adsorption energy, in eV", "methods_and_checks": ["Plane-wave PAW in the DFT code. Sites and paths were searched on a learned potential that was corrected to each member's first method, and were converged in every semilocal one, while any hybrid's values are single points. An adsorption energy is from the clean slab and the free atom, and is negative where the atom binds. Against 26 measured adsorption energies of metal atoms, nearly all on metals, r²SCAN+rVV10's median error is 26% (0.53 eV; always guessing the measured median gives 15%), and it binds too strongly in 21. That misses our mark of 10%."], "members": [{"member": "Rh(100)", "note": "Its own record lists a doubt.", "r²SCAN+rVV10": -6.171, "PBEsol": -6.849, "RPBE": -5.3}, {"member": "Rh(110)", "note": "Its own record lists a doubt.", "PBEsol": -7.211, "r²SCAN+rVV10": -6.373, "RPBE": -5.522}, {"member": "Rh(111)", "note": "Its own record lists a doubt.", "PBEsol": -5.854, "r²SCAN+rVV10": -5.158, "RPBE": -4.447}], "agreement": {"margin": 0.02, "all methods": {"on_each_member's_sign": {"agree": 3, "disagree": 0}, "on_each_pair's_order": {"agree": 3, "disagree": 0}}, "PBEsol against r²SCAN+rVV10": {"on_each_member's_sign": {"agree": 3, "disagree": 0}, "on_each_pair's_order": {"agree": 3, "disagree": 0}, "mean_difference": -0.737, "mean_absolute_difference_as_percent_of_the_mean_size": 12.5, "mean_absolute_difference_in_changes_between_members_as_percent_of_their_mean_size": 13.2}, "RPBE against r²SCAN+rVV10": {"on_each_member's_sign": {"agree": 3, "disagree": 0}, "on_each_pair's_order": {"agree": 3, "disagree": 0}, "mean_difference": 0.811, "mean_absolute_difference_as_percent_of_the_mean_size": 13.7, "mean_absolute_difference_in_changes_between_members_as_percent_of_their_mean_size": 13.2}}}]}